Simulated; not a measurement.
{"formula": "EuRhGe3", "space_group": "I4mm", "property": "surface energy and work function", "of": {"face": "(1 0 0)", "termination": "EuRhGe3, with EuRhGe3 at 2.20 Å beneath it as cut"}, "method": {"name": "r²SCAN on a slab", "program": "dft", "known_error": "In our r²SCAN tests on four faces of Fe and Ni, work functions were 0.25 to 1.0 eV too low, and Fe's mean surface energy matched measurement; other magnets' are untested."}, "notes": ["The slab was started in the crystal's magnetic order, and no other was tried at the face.", "The surface stress is rough: in our test on one face of a metal, it went from 0.8 to 1.9 N/m with the mesh and the thickness.", "The moments are sizes, for each element's outermost atoms, however deep those lie. Each is within a sphere whose radius is about 0.4 of its atom's shortest bond, so a change in that bond at the face changes the value by that alone.", "The cut breaks 18.1 Eu–Ge (3.23 to 3.40 Å), 9.0 Eu–Rh (3.48 Å), 4.5 Ge–Ge (2.72 Å) and 4.5 Rh–Ge (2.44 Å) bonds per nm², for the two new faces together.", "The slab is bare and stoichiometric. A learned potential (PET-OMat) chose its cut and starting positions, from which r²SCAN relaxed it. A reconstruction may have been missed, and no other thickness was tried.", "The remaining notes are on the crystal's structure and ground state.", "r²SCAN puts Eu's filled 4f levels too high, which narrows the gap of a compound of divalent Eu or closes it, and its volume can be 5% too small.", "r²SCAN can choose the wrong magnetic order in a metal."], "structure": {"cell": {"a": 4.408, "c": 10.053}, "sites": [["Eu", "2a", 0, 0, 0], ["Rh", "2a", 0, 0, 0.3462], ["Ge", "2a", 0, 0, 0.5842], ["Ge", "4b", 0, 0.5, 0.2424]], "relaxed_in": "r²SCAN", "starting_structure": "a calculated one from the Materials Project", "slab": {"atoms": 50, "thickness_A": 11.0, "surface_cell": {"a": 8.82, "b": 10.98, "gamma": 66.3}}}, "values": {"surface_energy_J_per_m2": 0.97, "work_function_eV": 4.02, "tensile_surface_stress_averaged_over_directions_N_per_m": 1.7, "outer_atoms_move_out_from_slab_middle_A": {"Ge": {"least": -0.08, "greatest": 0.06}, "Rh": -0.09, "Eu": -0.15}, "moment_within_spheres_of_topmost_atoms_μB": {"Eu": 6.82}, "their_moment_within_spheres_in_the_crystal_μB": {"Eu": 6.76}}, "ground_state": {"method": "r²SCAN", "program": "dft", "energy_above_hull_meV_per_atom": 0, "magnetic_order": "antiferromagnetic"}, "run_times": {"this_property": ["The learned potential PET-OMat, first guess at the structure, which DFT may not use (10 atoms): 11 s on 4 vCPUs (AMD EPYC).", "The learned potential PET-OMat, screening and relaxations of candidate slabs, 3 runs (at most 96 atoms): from 48 s (1 face) to 3.3 min (12 faces) on 16 vCPUs (AMD EPYC), summing to 5.6 min.", "r²SCAN relaxation in a fixed cell, 5 runs (spin-polarised, cell with vacuum): from 91 s (20 atoms, 81 k-points, 4 steps) to 5.0 min (40 atoms, 36 k-points, 7 steps) on 16 vCPUs (AMD EPYC), summing to 14 min.", "r²SCAN single point, 9 runs (spin-polarised): from 2.1 min (10 atoms, 1,050 k-points) to 4.5 min (20 atoms, 585 k-points) on 16 vCPUs, summing to 27 min.", "Together these used 13 vCPU-hours.", "These runs were for 5 cuts of its faces together."]}}